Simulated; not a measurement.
{"formula": "Ba2InBiP", "space_group": "P2_1/m", "property": "optical response and colour of a metal", "method": {"name": "r²SCAN+rVV10", "program": "dft", "known_error": "In our tests on 21 metals, its reflectance near 633 nm missed the measured one by 4 percentage points in the median, but by 19 to 28 in copper, TiN and AuAl₂, and in an earlier test by 38 in VN."}, "notes": ["The spectrum is that of independent particles, without local fields or spin–orbit coupling. The free electrons' damping isn't calculated, but taken as 0.1 eV. The transitions between bands are smeared by 0.1 eV, and their lifetimes, which would smooth peaks and dips, are left out.", "A reflectance is a flat surface's at normal incidence, and the colour is that of its mirror reflection in daylight. They and ε are means over polarisations. The film is free-standing and has that mean ε, and the sunlight is AM1.5G. The sphere is far smaller than the wavelength, and a value for a range is a mean over photon energy. The dip is the lowest clear local minimum from 390 to 750 nm, and its place is only rough.", "The lowest plasmon is taken as the first energy at which ε₁ rises through zero with an ε₂ under 2, or under 5 if that zero is sharp. The strongest peak of energy loss can lie far higher. Over 8 eV ε₁ often grazes zero, so the plasmon can be many eV wide, and another zero could have counted. Its energy hasn't been tested against measurement."], "values": {"unscreened_plasma_energy_of_free_electrons_eV": 1.99, "least_unscreened_plasma_energy_over_polarisations_eV": 0.6, "polarisation_of_plasmon_and_onset": "in the direction in which the crystal conducts best", "lowest_plasmon_eV": 10.43, "interband_onset_eV": null, "reflectance_percent": {"450 nm": 36, "550 nm": 33, "633 nm": 32, "650 nm": 32}, "permittivity_at_633_nm": {"ε1": 7.9, "ε2": 7.5}, "dip_in_reflectance": {"wavelength_nm": 660, "reflectance_percent": 32}, "interband_ε2": {"0.5 eV": 2.8, "0.75 eV": 4.7, "1 eV": 5.4, "1.25 eV": 4.0, "1.5 eV": 9.0, "2 eV": 7.8, "3 eV": 11, "5 eV": 6.4}, "colour_CIELAB": {"L*": 65, "a*": 0, "b*": -3, "C*": 3}, "sunlight_absorbed_by_an_opaque_piece_percent": 66, "daylight_through_a_10_nm_film_percent": 45, "width_of_hyperbolic_range_eV": 0.19, "absorption_of_a_small_sphere_in_water_um2_per_um3": {"400 to 700 nm": 12, "700 to 1350 nm": 4.7}, "mean_interband_ε2_from_800_to_2500_nm": 5.0}, "structure": {"cell": {"a": 7.971, "b": 4.703, "c": 10.47, "beta": 107.73}, "sites": [["Ba", "2e", 0.2094, 0.25, 0.389], ["Ba", "2e", 0.2253, 0.25, 0.9779], ["In", "2e", 0.5086, 0.25, 0.7754], ["Bi", "2e", 0.7119, 0.25, 0.3186], ["P", "2e", 0.833, 0.25, 0.8192]], "relaxed_in": "r²SCAN+rVV10", "starting_structure": "a calculated one from the Alexandria database"}, "ground_state": {"method": "r²SCAN+rVV10", "program": "dft", "energy_above_hull_meV_per_atom": 83, "magnetic_order": "none"}, "notes_on_the_results": {"notes": ["The free electrons' plasma energy is 1.99 eV (2.9 along b, 1.8 along a and 0.6 perpendicular to the ab plane). The plasmon is given for light polarised in the direction in which the crystal conducts best. That polarisation's ε₁ first rises through zero at 0.68 eV, but with an ε₂ of 7.0 that is too damped to count as a plasmon. The lowest zero that is sharp, or has little loss, is the plasmon at 10.43 eV.", "Up to 8 eV, the mean ε₂ of the transitions between bands has local peaks of 6.7 at 0.9 eV, 11 at 1.6 eV and 11 at 3.0 eV. For light polarised in the direction in which the crystal conducts best, the ε₂ of the transitions between bands is already over 1 at 0.3 eV, the lowest energy that is looked at, so no onset is given. A clear window, in which it stays under 1 just above the plasmon, is looked for only where the plasmon lies under 5 eV.", "At 633 nm, by axis, ε is 5.2 + 9.5i along b, 7.6 + 3.4i at 24° from c and 11 + 9.7i at 42° from a. Depending on the polarisation, the reflectance runs from 25 to 37%, a contrast of 13 points by the unrounded values.", "The absorption of a small sphere of it in water has no strong, clear peak between 0.5 and 5 eV, but rises to 69 μm² per μm³ by 5 eV. The sphere's plasmon needs ε₁ near −3.5 and a small ε₂.", "From 0.41 eV to 0.60 eV the crystal is hyperbolic: ε₁ is negative for one polarisation and positive for another, and in both larger in size than ε₂. The loss matters least at 0.47 eV, where ε is −22 + 8.9i along b and 6.1 + 2.2i along c. Its lower end is set by the positive ε₁, and just beyond it ε is 4.6 + 5.1i at 6° from c. Its upper end is set by the negative ε₁, and just beyond it ε is −4.8 + 5.8i along b."]}, "run_times": {"this_property": ["r²SCAN+rVV10 single point with independent-particle optics (10 atoms, 168 k-points, 84-point k-mesh for the optics, 173 bands, k·p interpolation between the k-points): 40 s on 16 vCPUs (AMD EPYC)."]}}